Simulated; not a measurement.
{"formula": "CsTh2(PO4)3", "space_group": "C2/c", "property": "electronic permittivity and Born charges", "method": {"name": "HSE06 perturbation theory, with the ions held, on the structure from r²SCAN", "program": "dft", "known_error": "In our tests of HSE06 on 19 crystals without moments, the electronic permittivity was typically 2% from the measured one, and at worst 35% too low."}, "notes": ["The indices and the reflectance, at normal incidence, hold well below the gap and above the vibrations, and the polarisability is by Clausius and Mossotti's relation. A single permittivity is a mean over directions, and the single index and the reflectance follow from the mean electronic permittivity. The principal indices are listed lowest first, and the birefringence is their spread.", "Tensors have x along a and y in the plane of a and b, and a Born tensor is that of the atom at its site's listed position, with a row for each direction of the field. An element's sites are numbered in the structure's order.", "The structure's stability wasn't tested in HSE06.", "The values leave out spin–orbit coupling.", "The remaining notes are on the crystal's structure and ground state.", "The gap in r²SCAN is typically 20 to 30% too narrow, by our tests."], "values": {"electronic_permittivity": 3.09, "refractive_index": 1.76, "principal_refractive_indices": [1.725, 1.768, 1.776], "birefringence": 0.051, "reflectance_below_the_gap": 0.075, "electronic_polarisability_Å3_per_formula_unit": 24.5, "electronic_permittivity_tensor": [[3.06, 0, 0.09], [0, 3.13, 0], [0.09, 0, 3.07]], "born_charges_e": [{"site": "Cs", "mean": 1.44, "tensor": [[1.52, 0, -0.06], [0, 1.6, 0], [-0.07, 0, 1.2]]}, {"site": "Th", "mean": 5.56, "tensor": [[5.32, -0.08, 0.02], [-0.12, 5.74, -0.1], [0.11, 0.21, 5.62]]}, {"site": "P1", "mean": 3.48, "tensor": [[4.24, 0, 1.1], [0, 2.79, 0], [0.37, 0, 3.42]]}, {"site": "P2", "mean": 3.78, "tensor": [[3.32, -0.02, 0.32], [-0.04, 4.38, -0.03], [0.4, 0.25, 3.65]]}, {"site": "O1", "mean": -1.86, "tensor": [[-1.99, -0.12, -0.8], [-0.12, -1.44, 0.27], [-0.67, 0.26, -2.15]]}, {"site": "O2", "mean": -1.98, "tensor": [[-2.67, 0.48, 0.03], [0.44, -1.44, -0.3], [0.12, -0.32, -1.85]]}, {"site": "O3", "mean": -2.0, "tensor": [[-1.49, 0.42, -0.04], [0.39, -3.2, 0.62], [-0.1, 0.75, -1.31]]}, {"site": "O4", "mean": -1.96, "tensor": [[-1.15, 0.37, -0.25], [0.3, -3.21, 0.74], [-0.23, 0.79, -1.52]]}, {"site": "O5", "mean": -2.01, "tensor": [[-1.81, 0.45, 0.09], [0.47, -1.67, -0.56], [0.02, -0.59, -2.56]]}, {"site": "O6", "mean": -1.99, "tensor": [[-2.41, 0.4, 0.13], [0.48, -1.35, -0.37], [0.21, -0.38, -2.2]]}]}, "structure": {"cell": {"a": 17.996, "b": 6.992, "c": 8.189, "beta": 103.22}, "sites": [["Cs", "4e", 0, 0.0879, 0.25], ["Th", "8f", 0.155, 0.4065, 0.0318], ["P", "4e", 0, 0.5889, 0.25], ["P", "8f", 0.1929, 0.0918, 0.6791], ["O", "8f", 0.0275, 0.2937, 0.9108], ["O", "8f", 0.0718, 0.4694, 0.2428], ["O", "8f", 0.1473, 0.0931, 0.1445], ["O", "8f", 0.156, 0.2563, 0.5681], ["O", "8f", 0.2044, 0.1521, 0.8671], ["O", "8f", 0.2229, 0.4466, 0.3304]], "relaxed_in": "r²SCAN", "starting_structure": "a calculated one from the Materials Project"}, "ground_state": {"method": "r²SCAN", "program": "dft", "energy_above_hull_meV_per_atom": 0, "magnetic_order": "none"}, "run_times": {"this_property": ["HSE06 single point (36 atoms, 6 k-points): 13 s on 16 vCPUs (AMD EPYC).", "HSE06 DFPT permittivity and Born charges with their ground state (36 atoms, 6 k-points, further k-points of its own for the field's response): 96 s on 16 vCPUs (AMD EPYC).", "Together these used 29 vCPU-minutes."]}}